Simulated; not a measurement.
{"series": "A free film of antipolar orthorhombic (Pbca) ZrO2 with (010) faces, 6 layers of cations thick, bare", "what_changes": "the strain", "about": "These values are gathered from the members' own records, and the series may have further members that aren't given here. A pair of members is compared in the methods that have both. The methods disagree on it if two put it in opposite orders, each by more than any stated margin, and it's otherwise too close to tell if one is within that margin. Signs are counted likewise. A percentage is null where the mean size is within the margin. Agreement between methods doesn't show that they're right.", "quantities": [{"quantity": "the mean surface energy of its two faces, in J/m²", "methods_and_checks": ["Single points, in VASP unless another code is named, on r²SCAN+rVV10 structures that the learned potential PET-MAD searched, at 0 K with static nuclei. One-shot HSE06 is HSE06's energy and levels on r²SCAN+rVV10's orbitals, without self-consistency. r²SCAN+rVV10's bare surface energies, as means over Wulff shapes, against 17 measured on oxides, nearly all by calorimetry on powders: 28% off on average (our mark is 25%), and 7 are too large in size; the changes between them are 79% off (mark 50%), and 37 of 49 go the right way. This missed our marks. The measurements disagree too: monoclinic ZrO2 has 3.45 J/m² by its heat of solution (Radha et al., 2009), and 1.93 by that of adsorbing water (Drazin and Castro, 2015). r²SCAN+rVV10's shifts of the outer atoms, against 18 from diffraction on TiO2, Al2O3, MgO and ZnO: 64% off on average (our mark is 40%), and 12 are too large in size; 16 of 18 have the right sign. This missed our marks. A search with twice the effort, from another seed, found a lower form, by over 0.02 J/m², in 0 of 40 bare films that keep their phase. The largest gain was 0.00 J/m², or 0% of their mean surface energy. The records give the forms so found, but a film with no such start may have missed as much."], "members": [{"member": "at -3% biaxial strain", "r²SCAN+rVV10": 2.094, "r²SCAN": 1.815, "PBEsol": 1.743, "LDA": 2.042, "one-shot HSE06": 1.681, "PBEsol in Quantum ESPRESSO": 1.759}, {"member": "at -1.5% biaxial strain", "r²SCAN+rVV10": 2.058, "r²SCAN": 1.798, "PBEsol": 1.688, "LDA": 1.955, "one-shot HSE06": 1.669}, {"member": "at its crystal's own lattice", "note": "A film that we count as having left this phase is 0.05 J/m² lower in r²SCAN+rVV10.", "r²SCAN+rVV10": 1.975, "r²SCAN": 1.72, "PBEsol": 1.575, "LDA": 1.799, "one-shot HSE06": 1.545}, {"member": "at +1.5% biaxial strain", "note": "A film that we count as having left this phase is 0.14 J/m² lower in r²SCAN+rVV10. Any faces with which it leaves its phase are passed over, so its faces needn't be those that it has at other thicknesses.", "r²SCAN+rVV10": 1.827, "r²SCAN": 1.578, "PBEsol": 1.444, "LDA": 1.666, "one-shot HSE06": 1.409}, {"member": "at +3% biaxial strain", "note": "A film that we count as having left this phase is 0.18 J/m² lower in r²SCAN+rVV10. Any faces with which it leaves its phase are passed over, so its faces needn't be those that it has at other thicknesses.", "r²SCAN+rVV10": 1.66, "r²SCAN": 1.394, "PBEsol": 1.258, "LDA": 1.502, "one-shot HSE06": 1.183}, {"member": "with its lattice free", "note": "It isn't the lowest form, as even at the crystal's own lattice a film that we count as having left this phase lies 0.01 J/m² lower in r²SCAN+rVV10.", "r²SCAN+rVV10": 1.938, "r²SCAN": 1.667, "PBEsol": 1.554, "LDA": 1.824, "one-shot HSE06": 1.51}], "agreement": {"margin": 0.02, "all methods": {"on_each_member's_sign": {"agree": 6, "disagree": 0}, "on_each_pair's_order": {"agree": 13, "disagree": 1, "too_close_to_tell": 1}}, "r²SCAN against r²SCAN+rVV10": {"on_each_member's_sign": {"agree": 6, "disagree": 0}, "on_each_pair's_order": {"agree": 14, "disagree": 0, "too_close_to_tell": 1}, "mean_difference": -0.263, "mean_absolute_difference_as_percent_of_the_mean_size": 13.7, "mean_absolute_difference_in_changes_between_members_as_percent_of_their_mean_size": 7.0}, "PBEsol against r²SCAN+rVV10": {"on_each_member's_sign": {"agree": 6, "disagree": 0}, "on_each_pair's_order": {"agree": 15, "disagree": 0}, "mean_difference": -0.382, "mean_absolute_difference_as_percent_of_the_mean_size": 19.8, "mean_absolute_difference_in_changes_between_members_as_percent_of_their_mean_size": 11.9}, "LDA against r²SCAN+rVV10": {"on_each_member's_sign": {"agree": 6, "disagree": 0}, "on_each_pair's_order": {"agree": 14, "disagree": 1}, "mean_difference": -0.127, "mean_absolute_difference_as_percent_of_the_mean_size": 6.6, "mean_absolute_difference_in_changes_between_members_as_percent_of_their_mean_size": 28.9}, "one-shot HSE06 against r²SCAN+rVV10": {"on_each_member's_sign": {"agree": 6, "disagree": 0}, "on_each_pair's_order": {"agree": 14, "disagree": 0, "too_close_to_tell": 1}, "mean_difference": -0.426, "mean_absolute_difference_as_percent_of_the_mean_size": 22.1, "mean_absolute_difference_in_changes_between_members_as_percent_of_their_mean_size": 17.3}}}, {"quantity": "the film's energy over the compound's usual crystal, in meV per cation", "methods_and_checks": ["Single points, in VASP unless another code is named, on r²SCAN+rVV10 structures that the learned potential PET-MAD searched, at 0 K with static nuclei. One-shot HSE06 is HSE06's energy and levels on r²SCAN+rVV10's orbitals, without self-consistency. r²SCAN+rVV10's bare surface energies, as means over Wulff shapes, against 17 measured on oxides, nearly all by calorimetry on powders: 28% off on average (our mark is 25%), and 7 are too large in size; the changes between them are 79% off (mark 50%), and 37 of 49 go the right way. This missed our marks. The measurements disagree too: monoclinic ZrO2 has 3.45 J/m² by its heat of solution (Radha et al., 2009), and 1.93 by that of adsorbing water (Drazin and Castro, 2015). r²SCAN+rVV10's shifts of the outer atoms, against 18 from diffraction on TiO2, Al2O3, MgO and ZnO: 64% off on average (our mark is 40%), and 12 are too large in size; 16 of 18 have the right sign. This missed our marks. A search with twice the effort, from another seed, found a lower form, by over 0.02 J/m², in 0 of 40 bare films that keep their phase. The largest gain was 0.00 J/m², or 0% of their mean surface energy. The records give the forms so found, but a film with no such start may have missed as much."], "members": [{"member": "at -3% biaxial strain", "r²SCAN+rVV10": 616.8, "r²SCAN": 579.6, "PBEsol": 535.3, "LDA": 562.9, "one-shot HSE06": 551.2}, {"member": "at -1.5% biaxial strain", "r²SCAN+rVV10": 571.0, "r²SCAN": 529.0, "PBEsol": 489.2, "LDA": 526.7, "one-shot HSE06": 504.6}, {"member": "at its crystal's own lattice", "note": "A film that we count as having left this phase is 0.05 J/m² lower in r²SCAN+rVV10.", "r²SCAN+rVV10": 547.0, "r²SCAN": 497.8, "PBEsol": 460.5, "LDA": 505.4, "one-shot HSE06": 465.9}, {"member": "at +1.5% biaxial strain", "note": "A film that we count as having left this phase is 0.14 J/m² lower in r²SCAN+rVV10. Any faces with which it leaves its phase are passed over, so its faces needn't be those that it has at other thicknesses.", "r²SCAN+rVV10": 541.0, "r²SCAN": 485.3, "PBEsol": 460.6, "LDA": 524.7, "one-shot HSE06": 461.5}, {"member": "at +3% biaxial strain", "note": "A film that we count as having left this phase is 0.18 J/m² lower in r²SCAN+rVV10. Any faces with which it leaves its phase are passed over, so its faces needn't be those that it has at other thicknesses.", "r²SCAN+rVV10": 565.0, "r²SCAN": 496.4, "PBEsol": 479.7, "LDA": 570.6, "one-shot HSE06": 469.2}, {"member": "with its lattice free", "note": "It isn't the lowest form, as even at the crystal's own lattice a film that we count as having left this phase lies 0.01 J/m² lower in r²SCAN+rVV10.", "r²SCAN+rVV10": 537.0, "r²SCAN": 483.7, "PBEsol": 454.9, "LDA": 512.1, "one-shot HSE06": 456.6}], "agreement": {"margin": 3.0, "all methods": {"on_each_member's_sign": {"agree": 6, "disagree": 0}, "on_each_pair's_order": {"agree": 8, "disagree": 4, "too_close_to_tell": 3}}, "r²SCAN against r²SCAN+rVV10": {"on_each_member's_sign": {"agree": 6, "disagree": 0}, "on_each_pair's_order": {"agree": 13, "disagree": 0, "too_close_to_tell": 2}, "mean_difference": -51.0, "mean_absolute_difference_as_percent_of_the_mean_size": 9.1, "mean_absolute_difference_in_changes_between_members_as_percent_of_their_mean_size": 39.9}, "PBEsol against r²SCAN+rVV10": {"on_each_member's_sign": {"agree": 6, "disagree": 0}, "on_each_pair's_order": {"agree": 14, "disagree": 0, "too_close_to_tell": 1}, "mean_difference": -82.9, "mean_absolute_difference_as_percent_of_the_mean_size": 14.7, "mean_absolute_difference_in_changes_between_members_as_percent_of_their_mean_size": 8.3}, "LDA against r²SCAN+rVV10": {"on_each_member's_sign": {"agree": 6, "disagree": 0}, "on_each_pair's_order": {"agree": 10, "disagree": 4, "too_close_to_tell": 1}, "mean_difference": -29.2, "mean_absolute_difference_as_percent_of_the_mean_size": 5.5, "mean_absolute_difference_in_changes_between_members_as_percent_of_their_mean_size": 78.5}, "one-shot HSE06 against r²SCAN+rVV10": {"on_each_member's_sign": {"agree": 6, "disagree": 0}, "on_each_pair's_order": {"agree": 15, "disagree": 0}, "mean_difference": -78.1, "mean_absolute_difference_as_percent_of_the_mean_size": 13.9, "mean_absolute_difference_in_changes_between_members_as_percent_of_their_mean_size": 38.7}}}, {"quantity": "the film's gap, in eV", "methods_and_checks": ["Single points, in VASP unless another code is named, on r²SCAN+rVV10 structures that the learned potential PET-MAD searched, at 0 K with static nuclei. One-shot HSE06 is HSE06's energy and levels on r²SCAN+rVV10's orbitals, without self-consistency. The crystals' ionisation energies in HSE06, one-shot or self-consistent, against 9 from photoemission on oxides and GaN: 7% off on average (our mark is 10%), and 3 are too large in size; the changes between them are 71% off (mark 50%), and 24 of 27 go the right way. This missed our marks. A search with twice the effort, from another seed, found a lower form, by over 0.02 J/m², in 0 of 40 bare films that keep their phase. The largest gain was 0.00 J/m², or 0% of their mean surface energy. The records give the forms so found, but a film with no such start may have missed as much. One-shot gaps are wider than self-consistent ones by 10% in TiO2, 32% in CeO2, and within 5% of them in our other compounds that had both."], "members": [{"member": "at -3% biaxial strain", "r²SCAN+rVV10": 4.15, "one-shot HSE06": 5.34}, {"member": "at -1.5% biaxial strain", "r²SCAN+rVV10": 3.82, "one-shot HSE06": 5.01}, {"member": "at its crystal's own lattice", "note": "A film that we count as having left this phase is 0.05 J/m² lower in r²SCAN+rVV10.", "r²SCAN+rVV10": 3.62, "one-shot HSE06": 4.85}, {"member": "at +1.5% biaxial strain", "note": "A film that we count as having left this phase is 0.14 J/m² lower in r²SCAN+rVV10. Any faces with which it leaves its phase are passed over, so its faces needn't be those that it has at other thicknesses.", "r²SCAN+rVV10": 3.63, "one-shot HSE06": 4.86}, {"member": "at +3% biaxial strain", "note": "A film that we count as having left this phase is 0.18 J/m² lower in r²SCAN+rVV10. Any faces with which it leaves its phase are passed over, so its faces needn't be those that it has at other thicknesses.", "r²SCAN+rVV10": 4.15, "one-shot HSE06": 5.37}, {"member": "with its lattice free", "note": "It isn't the lowest form, as even at the crystal's own lattice a film that we count as having left this phase lies 0.01 J/m² lower in r²SCAN+rVV10.", "r²SCAN+rVV10": 3.63, "one-shot HSE06": 4.86}], "agreement": {"margin": 0.05, "one-shot HSE06 against r²SCAN+rVV10": {"on_each_member's_sign": {"agree": 6, "disagree": 0}, "on_each_pair's_order": {"agree": 11, "disagree": 0, "too_close_to_tell": 4}, "mean_difference": 1.21, "mean_absolute_difference_as_percent_of_the_mean_size": 31.7, "mean_absolute_difference_in_changes_between_members_as_percent_of_their_mean_size": 7.5}}}, {"quantity": "the crystal's ionisation energy through the film's faces, as their mean, in eV", "methods_and_checks": ["Single points, in VASP unless another code is named, on r²SCAN+rVV10 structures that the learned potential PET-MAD searched, at 0 K with static nuclei. One-shot HSE06 is HSE06's energy and levels on r²SCAN+rVV10's orbitals, without self-consistency. The crystals' ionisation energies in HSE06, one-shot or self-consistent, against 9 from photoemission on oxides and GaN: 7% off on average (our mark is 10%), and 3 are too large in size; the changes between them are 71% off (mark 50%), and 24 of 27 go the right way. This missed our marks. A search with twice the effort, from another seed, found a lower form, by over 0.02 J/m², in 0 of 40 bare films that keep their phase. The largest gain was 0.00 J/m², or 0% of their mean surface energy. The records give the forms so found, but a film with no such start may have missed as much. One-shot gaps are wider than self-consistent ones by 10% in TiO2, 32% in CeO2, and within 5% of them in our other compounds that had both."], "members": [{"member": "at -3% biaxial strain", "r²SCAN+rVV10": 7.98, "one-shot HSE06": 8.73}, {"member": "at -1.5% biaxial strain", "r²SCAN+rVV10": 8.23, "one-shot HSE06": 8.99}, {"member": "at its crystal's own lattice", "note": "A film that we count as having left this phase is 0.05 J/m² lower in r²SCAN+rVV10.", "r²SCAN+rVV10": 8.93, "one-shot HSE06": 9.68}, {"member": "at +1.5% biaxial strain", "note": "A film that we count as having left this phase is 0.14 J/m² lower in r²SCAN+rVV10. Any faces with which it leaves its phase are passed over, so its faces needn't be those that it has at other thicknesses.", "r²SCAN+rVV10": 8.75, "one-shot HSE06": 9.51}, {"member": "at +3% biaxial strain", "note": "A film that we count as having left this phase is 0.18 J/m² lower in r²SCAN+rVV10. Any faces with which it leaves its phase are passed over, so its faces needn't be those that it has at other thicknesses.", "r²SCAN+rVV10": 8.12, "one-shot HSE06": 8.88}, {"member": "with its lattice free", "note": "It isn't the lowest form, as even at the crystal's own lattice a film that we count as having left this phase lies 0.01 J/m² lower in r²SCAN+rVV10.", "r²SCAN+rVV10": 8.95, "one-shot HSE06": 9.7}], "agreement": {"margin": 0.05, "one-shot HSE06 against r²SCAN+rVV10": {"on_each_member's_sign": {"agree": 6, "disagree": 0}, "on_each_pair's_order": {"agree": 14, "disagree": 0, "too_close_to_tell": 1}, "mean_difference": 0.755, "mean_absolute_difference_as_percent_of_the_mean_size": 8.9, "mean_absolute_difference_in_changes_between_members_as_percent_of_their_mean_size": 1.2}}}, {"quantity": "the mean surface stress, in N/m", "methods_and_checks": ["Single points, in VASP unless another code is named, on r²SCAN+rVV10 structures that the learned potential PET-MAD searched, at 0 K with static nuclei. One-shot HSE06 is HSE06's energy and levels on r²SCAN+rVV10's orbitals, without self-consistency. It hasn't been checked against measurements. A search with twice the effort, from another seed, found a lower form, by over 0.02 J/m², in 0 of 40 bare films that keep their phase. The largest gain was 0.00 J/m², or 0% of their mean surface energy. The records give the forms so found, but a film with no such start may have missed as much."], "members": [{"member": "at -3% biaxial strain", "r²SCAN+rVV10": 0.88}, {"member": "at -1.5% biaxial strain", "r²SCAN+rVV10": 0.4}, {"member": "at its crystal's own lattice", "note": "A film that we count as having left this phase is 0.05 J/m² lower in r²SCAN+rVV10.", "r²SCAN+rVV10": -3.31}, {"member": "at +1.5% biaxial strain", "note": "A film that we count as having left this phase is 0.14 J/m² lower in r²SCAN+rVV10. Any faces with which it leaves its phase are passed over, so its faces needn't be those that it has at other thicknesses.", "r²SCAN+rVV10": -2.92}, {"member": "at +3% biaxial strain", "note": "A film that we count as having left this phase is 0.18 J/m² lower in r²SCAN+rVV10. Any faces with which it leaves its phase are passed over, so its faces needn't be those that it has at other thicknesses.", "r²SCAN+rVV10": -4.56}]}]}